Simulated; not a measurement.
{"formula": "U2NiSb4", "space_group": "P-4m2", "property": "relaxed structure and formation energy", "method": {"name": "r²SCAN+rVV10", "program": "dft", "known_error": "On compounds of Pa to Cm in our tests, with or without rVV10, it missed over 50 measured formation enthalpies by 0.07 to 0.08 eV per atom and 147 volumes by 2.2% on average. Its competing phases and elements may have used any of our builds. Put on one zero, their energies agreed within 0.13 meV per atom in nine of ten, but about one magnetic run in fifty ended in another state."}, "notes": ["A learned potential took the relaxation's first steps, and DFT finished it. No distortion of lower symmetry was looked for, except any that an order of spins or orbitals brings, so the crystal may be unstable against one.", "The values with spin–orbit coupling rest on a further run, with no atom moved and the spins started along c. All the others leave it out. With Pa to Cm we haven't tested the coupling's effect on the formation energy against measurement, and it can differ much between functionals and between programs.", "The hull is built from a list of measured and predicted phases of these elements, in the same method. Most of those were relaxed by a learned potential and then loosely by DFT, which in a few left the potential's cell as it was.", "In our tests the cohesive energies of 22 transition metals missed by 0.4 eV per atom on average, and a compound carries its elements' errors in proportion.", "In our tests the cohesive energies of Th to Cm missed by up to 1 eV per atom.", "The states at the Fermi level are averaged over about 0.1 eV.", "A label such as Sb1 counts that element's sites, in the structure's order.", "Our list of phases has no other structure of this formula, so none was compared.", "The relaxed crystal is itself among the listed phases, one from the Materials Project.", "A partly filled 5f shell has several states in r²SCAN, and a calculation can end in one that is up to 0.1 eV per atom above the lowest, with another gap and another ranking of the magnetic orders. In our tests, r²SCAN's volumes for metals with moments on uranium ran from 4% too small to 7% too large.", "The moments on uranium are the spins alone, without the orbital moment, which opposes the spin and is usually as large or larger. The real moments on uranium, and their order, may be quite different, and in many such metals they vanish.", "Uranium has no stable isotope, so this crystal is radioactive.", "DFT can miss strong correlation in the 5f bands of uranium, so the real states at the Fermi level may be quite different.", "r²SCAN+rVV10 can give a metal moments that are too large, or that the real one lacks, and can choose the wrong order."], "values": {"formation_energy_eV_per_atom": -0.573, "energy_above_hull_meV_per_atom": 0, "cohesive_energy_eV_per_atom": 4.59, "band_gap_eV": 0.0, "states_at_fermi_level_per_eV_per_atom": 0.49, "unenhanced_sommerfeld_coefficient_mJ_per_K2_per_mol_of_atoms": 1.16, "density_g_per_cm3": 9.84, "volume_Å3_per_atom": 24.63, "magnetic_order": "antiferromagnetic", "kind_of_order_is_decided_in_this_method": true, "net_moment_μB_per_formula_unit": 0.0, "formation_energy_with_spin_orbit_eV_per_atom": -0.575, "band_gap_with_spin_orbit_eV": 0.0, "states_at_fermi_level_with_spin_orbit_per_eV_per_atom": 0.51, "dimensions_of_bonding": 3, "is_polar": false, "nearest_neighbours_Å": {"Ni–Sb": 2.51, "U–Ni": 3.04, "Sb–Sb": 3.06}, "neighbours": {"U": "2 Ni at 3.04 Å and 9 Sb (4 at 3.18, 4 at 3.29 and 1 at 3.42 Å)", "Ni": "4 Sb at 2.51 Å and 4 U at 3.04 Å", "Sb1": "4 Sb at 3.06 Å and 4 U at 3.29 Å", "Sb2": "4 Sb at 3.06 Å and 4 U at 3.29 Å", "Sb3": "2 Ni at 2.51 Å (119° apart) and 5 U (4 at 3.18 and 1 at 3.42 Å)"}, "lowest_mixture_of_other_formulas": [{"formula": "USb2", "space_group": "P4/nmm", "share_of_atoms": 0.536, "formation_energy_eV_per_atom": -0.524, "structure_is_from": "the Materials Project"}, {"formula": "U3Ni3Sb4", "space_group": "I-43d", "share_of_atoms": 0.357, "formation_energy_eV_per_atom": -0.629, "structure_is_from": "the Materials Project"}, {"formula": "NiSb2", "space_group": "Pnnm", "share_of_atoms": 0.107, "formation_energy_eV_per_atom": -0.207, "structure_is_from": "the Materials Project"}], "energy_above_that_mixture_meV_per_atom": -45}, "structure": {"cell": {"a": 4.322, "c": 9.233}, "sites": [["U", "2g", 0, 0.5, 0.232], ["Ni", "1a", 0, 0, 0], ["Sb", "1c", 0.5, 0.5, 0.5], ["Sb", "1d", 0, 0, 0.5], ["Sb", "2g", 0, 0.5, 0.8615]], "relaxed_in": "r²SCAN+rVV10", "before_relaxation": {"source": "a calculated one from the Materials Project", "space_group": "P-4m2", "cell": {"a": 4.348, "c": 9.273}, "sites": [["U", "2g", 0, 0.5, 0.2324], ["Ni", "1a", 0, 0, 0], ["Sb", "1c", 0.5, 0.5, 0.5], ["Sb", "1d", 0, 0, 0.5], ["Sb", "2g", 0, 0.5, 0.8633]]}}, "notes_on_the_results": {"notes": ["The formation energy is relative to α-U, ferromagnetic fcc Ni and rhombohedral Sb."]}, "run_times": {"relaxation_and_ground_state": ["r²SCAN+rVV10 single point, 6 runs (7 atoms): from 17 s (294 k-points, light settings) to 53 s (384 k-points, spin-polarised, light settings) on 4 vCPUs (Intel Xeon), summing to 2.9 min.", "r²SCAN+rVV10 single point, 9 runs (spin-polarised): from 15 s (14 atoms, 196 k-points, light settings) to 3.1 min (28 atoms, 128 k-points) on 16 vCPUs, summing to 12 min.", "r²SCAN+rVV10 relaxation (7 atoms, 216 k-points, spin-polarised, 5 steps): 9.3 min on 4 vCPUs (Intel Xeon Platinum 8375C).", "r²SCAN+rVV10 relaxation, 4 runs (spin-polarised): from 3.0 min (7 atoms, 512 k-points, 4 steps) to 16 min (14 atoms, 108 k-points, 5 steps) on 16 vCPUs (Intel Xeon), summing to 38 min.", "r²SCAN+rVV10 relaxation (14 atoms, 256 k-points, spin-polarised, 4 steps): 23 min on 32 vCPUs (Intel Xeon).", "r²SCAN+rVV10 relaxation, with its SCF unconverged, 2 runs (14 atoms, spin-polarised): 4.3 min (108 k-points) and 7.4 min (256 k-points) on 16 vCPUs (Intel Xeon).", "r²SCAN+rVV10 single point with band energies (28 atoms, 128 k-points, bands at 58 k-points, spin-polarised): 5.8 min on 16 vCPUs (Intel Xeon).", "r²SCAN+rVV10 single point with density of states (28 atoms, 32 k-points, 256-point k-mesh for the density of states, spin-polarised): 3.0 min on 16 vCPUs (Intel Xeon).", "r²SCAN+rVV10+SOC single point with density of states (28 atoms, 32 k-points, 256-point k-mesh for the density of states): 7.0 min on 16 vCPUs (Intel Xeon).", "Together these used 34 vCPU-hours."]}}